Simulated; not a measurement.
{"formula": "Mg2Ag2Au5", "space_group": "P-1", "property": "electric field gradients and quadrupole couplings", "method": {"name": "r²SCAN", "program": "dft", "known_error": "These runs use's own PAW data, which differ from the ground state's."}, "notes": ["The gradients are for atoms at rest. Vzz is the tensor's principal value of largest size. A coupling is the size of eQVzz/h, for the isotope's tabulated quadrupole moment Q (Stone, IAEA, INDC(NDS)-0833, 2021). A site's number counts its element's sites in the structure's order.", "Spin–orbit coupling is left out, which can move the gradients at and beside Au. In our tests it moved some heavy elements' by next to nothing, and Bi's in Bi₂Se₃ by over half."], "caution": "Some of these results are doubtful; see the notes after them.", "values": {"sites": {"Mg": {"Vzz_1e21_V_per_m2": 0.33, "asymmetry": 0.4, "isotope": "25Mg", "quadrupole_coupling_size_MHz": 1.59, "highest_NQR_line_MHz": 0.465}, "Ag": {"Vzz_1e21_V_per_m2": -2.75, "asymmetry": 0.4}, "Au1": {"Vzz_1e21_V_per_m2": 12.4, "asymmetry": 0.94, "Vzz_axis": "at 68° to its shortest bond (to Au)", "isotope": "197Au", "quadrupole_coupling_size_MHz": 164, "highest_NQR_line_MHz": 93.3}, "Au2": {"Vzz_1e21_V_per_m2": 9.15, "asymmetry": 0.72, "Vzz_axis": "at 45° to its shortest bond (to Mg)", "isotope": "197Au", "quadrupole_coupling_size_MHz": 121, "highest_NQR_line_MHz": 65.5}, "Au3": {"Vzz_1e21_V_per_m2": -7.58, "asymmetry": 0.81, "Vzz_axis": "at 84° to its shortest bond (to Mg)", "isotope": "197Au", "quadrupole_coupling_size_MHz": 100, "highest_NQR_line_MHz": 55.2}}}, "structure": {"cell": {"a": 4.996, "b": 5.064, "c": 6.528, "alpha": 74.79, "beta": 82.95, "gamma": 80.38}, "sites": [["Mg", "2i", 0.1269, 0.5558, 0.7682], ["Ag", "2i", 0.2274, 0.1065, 0.5567], ["Au", "1a", 0, 0, 0], ["Au", "2i", 0.3209, 0.6634, 0.338], ["Au", "2i", 0.424, 0.2317, 0.1098]], "relaxed_in": "r²SCAN", "starting_structure": "a calculated one from the Alexandria database"}, "ground_state": {"method": "r²SCAN", "program": "dft", "energy_above_hull_meV_per_atom": 44, "magnetic_order": "none"}, "notes_on_the_results": {"notes": ["By Löwdin's projections in the DFT code, Au1's d orbitals hold 9.79 electrons, and dxy + dx²−y² − (dxz + dyz)/2 − dz² is −0.01, with z along the axis of Vzz; Au2's d orbitals hold 9.80 electrons, and dxy + dx²−y² − (dxz + dyz)/2 − dz² is −0.01, with z along the axis of Vzz; Au3's d orbitals hold 9.80 electrons, and dxy + dx²−y² − (dxz + dyz)/2 − dz² is +0.01, with z along the axis of Vzz. These counts move charge from anions to cations, so they compare only between sites with like neighbours, and to about 0.03 electron. A positive imbalance makes Vzz more positive, but uneven p orbitals, which aren't counted, often outweigh it.", "The gradient at Au1, Au2 and Au3 is less sure than the known error says. Those of linear gold(I) were 11 to 38% too small, and those of square-planar gold(III) up to 1.9 mm/s off, most of all where the measured one is near zero.", "At Mg and Ag, a coarser mesh of k-points may change the gradient by up to a quarter, or by 0.04 × 10²¹ V/m² where it is small.", "Where the asymmetry is near 1, Vzz's sign and axis say little."]}, "run_times": {"this_property": ["r²SCAN single point with electric field gradients (9 atoms, 2,688 k-points): 2.5 min on 16 vCPUs (Intel Xeon).", "r²SCAN single point with electric field gradients on a coarser k-mesh as a check (9 atoms, 1,352 k-points): 71 s on 16 vCPUs (Intel Xeon).", "r²SCAN single point (9 atoms, 600 k-points): 33 s on 16 vCPUs (AMD EPYC).", "Together these used 67 vCPU-minutes."]}}